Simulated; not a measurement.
{"formula": "Rb2Y2SnO6", "space_group": "C2/m", "property": "relaxed structure and formation energy", "method": {"name": "r²SCAN", "program": "dft", "known_error": "On oxides and halides in our tests, it missed measured formation enthalpies by 0.07 eV per atom and volumes by 1% on average. Its competing phases and elements may have used any of our builds. Put on one zero, their energies agreed within 0.13 meV per atom in nine of ten, but about one magnetic run in fifty ended in another state."}, "notes": ["A learned potential took the relaxation's first steps, and DFT finished it. No distortion of lower symmetry was looked for, except any that an order of spins or orbitals brings, so the crystal may be unstable against one.", "The values with spin–orbit coupling rest on a further run, with no atom moved. All the others leave it out.", "The hull is built from a list of measured and predicted phases of these elements, in the same method. Most of those were relaxed by a learned potential and then loosely by DFT, which in a few left the potential's cell as it was.", "In our tests the cohesive energies of 22 transition metals missed by 0.4 eV per atom on average, and a compound carries its elements' errors in proportion.", "A label such as O1 counts that element's sites, in the structure's order.", "Our list of phases has no other structure of this formula, so none was compared.", "The gap in r²SCAN is typically 20 to 30% too narrow, by our tests."], "values": {"formation_energy_eV_per_atom": -2.664, "energy_above_hull_meV_per_atom": 54, "cohesive_energy_eV_per_atom": 5.4, "band_gap_eV": 3.74, "gap_is_direct": false, "least_direct_gap_eV": 3.98, "density_g_per_cm3": 4.8, "volume_Å3_per_atom": 17.74, "magnetic_order": "none", "formation_energy_with_spin_orbit_eV_per_atom": -2.662, "band_gap_with_spin_orbit_eV": 3.74, "least_direct_gap_with_spin_orbit_eV": 3.98, "dimensions_of_bonding": 3, "is_polar": false, "nearest_neighbours_Å": {"Sn–O": 2.09, "Y–O": 2.27, "Rb–O": 2.89}, "neighbours": {"Rb": "6 O (2 at 2.89, 2 at 2.90 and 2 at 3.04 Å)", "Y": "6 O (2 at 2.27, 2 at 2.29 and 2 at 2.30 Å) [YO₆ octahedron, angles 76 to 101°]", "Sn": "6 O (2 at 2.09 and 4 at 2.13 Å) [SnO₆ octahedron, angles 83 to 97°]", "O1": "1 Sn at 2.09 Å, 2 Y at 2.29 Å and 2 Rb at 2.90 Å", "O2": "1 Sn at 2.13 Å, 2 Y at 2.27 and 2.30 Å and 2 Rb at 2.89 and 3.04 Å"}, "shortest_distances_of_other_pairs_Å": {"Y–Y": 3.33, "Rb–Rb": 3.35, "Y–Sn": 3.37, "Rb–Sn": 3.83, "Rb–Y": 3.84}, "lowest_mixture_of_other_formulas": [{"formula": "Rb2SnO3", "space_group": "Cmc2_1", "share_of_atoms": 0.545, "formation_energy_eV_per_atom": -1.756, "structure_is_from": "the Materials Project"}, {"formula": "Y2O3", "space_group": "Ia-3", "share_of_atoms": 0.455, "formation_energy_eV_per_atom": -3.871, "structure_is_from": "the Materials Project"}], "energy_above_that_mixture_meV_per_atom": 54}, "structure": {"cell": {"a": 5.855, "b": 10.071, "c": 6.883, "beta": 105.94}, "sites": [["Rb", "4g", 0, 0.1662, 0], ["Y", "4h", 0, 0.3346, 0.5], ["Sn", "2c", 0, 0, 0.5], ["O", "4i", 0.2523, 0, 0.3354], ["O", "8j", 0.2074, 0.158, 0.6646]], "relaxed_in": "r²SCAN", "before_relaxation": {"source": "a calculated one from the Alexandria database", "space_group": "C2/m", "cell": {"a": 5.919, "b": 10.19, "c": 6.957, "beta": 105.86}, "sites": [["Rb", "4g", 0, 0.1659, 0], ["Y", "4h", 0, 0.3346, 0.5], ["Sn", "2c", 0, 0, 0.5], ["O", "4i", 0.2536, 0, 0.3349], ["O", "8j", 0.2081, 0.1589, 0.6652]]}}, "notes_on_the_results": {"notes": ["Through its 6 O, Y shares edges with 3 Y and 3 Sn. Through its 6 O, Sn shares edges with 6 Y. That count leaves out Rb.", "The formation energy is relative to bcc Rb, hcp Y (ferromagnetic in r²SCAN, unlike the real metal; the moments lower that metal by about 40 meV per Y atom), grey Sn and O₂ molecules.", "No moments survive from a start with parallel spins.", "The band gap is indirect, from the zone-boundary point k = (0, 1, 0) to Γ. The least direct gap lies at Γ. Here k is in the reciprocal axes of the conventional cell."]}, "run_times": {"relaxation_and_ground_state": ["The learned potential PET-MAD, first guess at the structure, which DFT may not use (11 atoms): 10 s on 4 vCPUs (AMD EPYC).", "r²SCAN single point, 3 runs (11 atoms): from 8 s (30 k-points) to 20 s (48 k-points, spin-polarised) on 4 vCPUs (Intel Xeon), summing to 47 s.", "r²SCAN relaxation (11 atoms, 48 k-points, 5 steps): 21 s on 4 vCPUs (Intel Xeon).", "r²SCAN single point with band energies (11 atoms, 48 k-points, bands at 105 k-points): 6 s on 16 vCPUs (Intel Xeon).", "r²SCAN single point with band energies (11 atoms, 48 k-points, bands at 10 k-points): 10 s on 4 vCPUs (Intel Xeon).", "r²SCAN+SOC single point with band energies (11 atoms, 30 k-points, bands at 11 k-points): 9 s on 16 vCPUs (Intel Xeon).", "Together these used 9.9 vCPU-minutes."]}}